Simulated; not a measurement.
{"formula": "Tl6UO6", "space_group": "R-3", "property": "refractive index and optical absorption", "method": {"name": "r²SCAN by independent particles, moved to HSE06's gap, without excitons, local fields, phonons or spin–orbit coupling", "program": "dft", "known_error": "In our tests on 54 crystals with direct gaps over 1.2 eV, it missed the refractive index measured below the gap by 3% on average, while Abbe numbers were about a quarter too high, and absorption near the edge was often only half the measured."}, "notes": ["With an empty 5f shell, the real absorption can begin far under HSE06's gap. UO₃'s begins about 1 eV under it (Wei et al., Chem. Sci. 16, 6744, 2025), and uranyl salts absorb from 2.5 eV (Skrodzki et al., Sci. Rep. 8, 11629, 2018), though our HSE06 gives UO₂F₂ a gap of 5.0 eV. If p, d or f levels of Tl and uranium form a band edge, spin–orbit coupling mixes them, which can brighten a weak or forbidden transition, though not one that parity forbids, and can shrink the spread between polarisations. r²SCAN misplaces the f levels of uranium, so the transitions from or to them are unreliable.", "The onsets share the error of HSE06's gap. In our three tests on gaps that end in an empty f level, HSE06 without spin–orbit coupling lay 0 to 1.1 eV above the measured optical gap.", "Coordinates of k are in the reciprocal axes of the conventional cell.", "The remaining notes are on the crystal's structure and ground state.", "Where empty 5f levels set the gap, that in r²SCAN can be far narrower than a hybrid functional's, and we haven't tested it against measurement.", "With spin–orbit coupling a gap in r²SCAN is usually too narrow, so it needn't be nearer the real one than the gap without."], "caution": "Some of these results are doubtful; see the notes after them.", "values": {"refractive_index_at_long_wavelengths": 2.47, "electronic_permittivity": 6.12, "refractive_index_at_589_nm": 2.65, "refractive_index_at_589_nm_by_polarisation": {"across c": 2.67, "along c": 2.6}, "birefringence_at_long_wavelengths": 0.053, "birefringence_at_589_nm": 0.078, "abbe_number": null, "onset_of_direct_absorption_at_1_per_μm_eV": 2.73, "onset_above_band_gap_eV": 0.03, "onset_of_direct_absorption_at_10_per_μm_eV": 3.53, "direct_absorption_at_589_nm_per_μm": 0, "efficiency_of_an_ideal_solar_cell_0.5_μm_thick_by_direct_absorption_percent": 7.1}, "structure": {"cell": {"a": 9.838, "c": 9.623}, "sites": [["Tl", "18f", 0.0578, 0.2387, 0.6699], ["U", "3a", 0, 0, 0], ["O", "18f", 0.0066, 0.1788, 0.1235]], "relaxed_in": "r²SCAN", "starting_structure": "a guess, made by putting other elements into another crystal's structure, and relaxing or resizing it with learned potentials"}, "ground_state": {"method": "r²SCAN", "program": "dft", "energy_above_hull_meV_per_atom": 0, "magnetic_order": "none"}, "notes_on_the_results": {"notes": ["Every transition is moved up by 0.66 eV, which makes the least direct gap 2.70 eV, as in HSE06. That is also its band gap.", "The transition across r²SCAN's least direct gap, at the zone-boundary point k = (0.5, 0, 0.5), is forbidden or nearly so: its Kane energy 2|p|²/m is under 0.01 eV. The first transition at that point whose mean Kane energy is 1 eV or more lies 1.00 eV higher.", "Some polarisation reaches 1 per μm at 2.72 eV, and at 3.19 eV all of them do, a spread of 0.47 eV. By axis, it is first reached at 2.72 eV across c and 3.19 eV along c. In between, the strongest absorption falls back to 1.3 per μm, at 2.90 eV.", "Up to 10 eV, the mean ε₂, smoothed by 0.1 eV, has a peak of 9.8 at 4.8 eV.", "The mean index rises by 0.1666 from 656 to 486 nm, for an Abbe number of 9.9, which doesn't count, since the crystal absorbs at or near those wavelengths.", "Sunlight (AM1.5G) offers 4.0 mA/cm² above the band gap of 2.70 eV, of which a film 500 nm thick on a mirror, with no reflection at its front, absorbs 3.2. With only the radiative loss of a perfect absorber with that gap, a film's efficiency would be 7.1%.", "Spin–orbit coupling, which is left out, narrows the least direct gap by 0.16 eV, and may move the onsets by as much."]}, "run_times": {"this_property": ["HSE06 single point with band energies (13 atoms, 54 k-points, bands at 3 k-points): 50 s on 16 vCPUs (AMD EPYC).", "r²SCAN single point with independent-particle optics (13 atoms, 81 k-points, 128 bands, k·p interpolation between the k-points): 86 s on 4 vCPUs (Intel Xeon).", "r²SCAN single point with independent-particle optics (13 atoms, 81 k-points, 1 k-point for the optics, 34 empty bands): 24 s on 4 vCPUs (Intel Xeon).", "Together these used 21 vCPU-minutes."]}}